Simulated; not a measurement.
{"formula": "C10H12FeN6O2PdS4", "space_group": "P-1", "property": "magnetic ground state among collinear orders", "method": {"name": "r²SCAN+rVV10", "program": "dft", "known_error": "On insulators without a U in our tests, it told rightly whether a magnet has a net moment or is an antiferromagnet in 124 of 135, missed measured ordered moments by 0.4 μB on average, and gave an order to 9 of 22 that really have none. Its competing phases and elements may have used any of our builds. Put on one zero, their energies agreed within 0.13 meV per atom in nine of ten, but about one magnetic run in fifty ended in another state."}, "notes": ["The moments are spins alone, and a site's is that within a sphere whose radius is about 0.4 of its atom's shortest bond.", "Without a U, the gap in r²SCAN+rVV10 of a compound with moments on an open d shell can be several times too narrow."], "caution": "Some of these results are doubtful; see the notes after them.", "values": {"magnetic_order": "antiferromagnetic", "kind_of_order_is_decided_in_this_method": false, "net_moment_μB_per_formula_unit": 0.0, "site_moments_μB": {"Fe": [3.58, -3.58]}, "list_of_orders": [{"order": "the ground state's order (spins opposed in none of the Fe–Fe pairs at 7.30 Å, all at 7.82 Å and all at 8.20 Å)", "energy_meV_per_magnetic_atom": -10.0}, {"order": "spins opposed in all of the Fe–Fe pairs at 7.30 Å, none at 7.82 Å and all at 8.20 Å", "energy_meV_per_magnetic_atom": -9.4}, {"order": "spins opposed in none of the Fe–Fe pairs at 7.30 Å, none at 7.82 Å and all at 8.20 Å", "energy_meV_per_magnetic_atom": -6.4}, {"order": "spins opposed in all of the Fe–Fe pairs at 7.30 Å, all at 7.82 Å and all at 8.20 Å", "energy_meV_per_magnetic_atom": -5.8}, {"order": "parallel spins", "energy_meV_per_magnetic_atom": 0}]}, "structure": {"cell": {"a": 7.306, "b": 7.803, "c": 8.214, "alpha": 90.89, "beta": 92.73, "gamma": 69.87}, "sites": [["Fe", "1a", 0, 0, 0], ["Pd", "1h", 0.5, 0.5, 0.5], ["C", "2i", 0.0147, 0.4263, 0.3509], ["C", "2i", 0.0167, 0.3245, 0.4888], ["C", "2i", 0.2853, 0.8932, 0.3241], ["C", "2i", 0.3004, 0.1841, 0.9176], ["C", "2i", 0.3597, 0.6885, 0.8396], ["O", "2i", 0.0967, 0.2095, 0.921], ["N", "2i", 0.0023, 0.3982, 0.6373], ["N", "2i", 0.1868, 0.9537, 0.2075], ["N", "2i", 0.2233, 0.8064, 0.884], ["H", "2i", 0.0267, 0.366, 0.2301], ["H", "2i", 0.0362, 0.2739, 0.8173], ["H", "2i", 0.0296, 0.1822, 0.4793], ["H", "2i", 0.3191, 0.314, 0.8929], ["H", "2i", 0.3664, 0.1345, 0.0369], ["H", "2i", 0.3701, 0.0851, 0.824], ["S", "2i", 0.4175, 0.8179, 0.4919], ["S", "2i", 0.4465, 0.4784, 0.2166]], "relaxed_in": "r²SCAN+rVV10", "starting_structure": "a measured one from the Crystallography Open Database"}, "ground_state": {"method": "r²SCAN+rVV10", "program": "dft", "energy_above_hull_meV_per_atom": 281}, "notes_on_the_results": {"notes": ["By their coarse meshes of k-points, the list's energies can be several meV off.", "Its volume ends 5% smaller than in the measured structure from which it began. The calculation leaves out thermal and zero-point expansion.", "Spins are parallel out to 7.31 Å, and opposed in all of the Fe–Fe pairs at 7.80 Å and in all at 8.21 Å. The spins form alternating (011) layers, 5.5 Å apart. With its spins parallel, the net moment is 4.00 μB per formula unit, which counts the spin outside the spheres too.", "This is the lowest state found from 13 collinear starts. The list's distances and energies, per Fe, are from rougher runs with fewer k-points, on the structure relaxed from parallel spins. With the two compared states relaxed and with the full k-points, this state lies 9.5 meV per Fe below parallel spins. The list leaves out further states, from −5.3 up.", "Other spin states of Fe were relaxed from the one that is given, of a net 4 μB per Fe, with any net moment held. They kept its symmetry, so another distortion could lower them. The state without spin polarisation lies 24 meV per Fe higher. The state of 2 μB lies 467 meV per Fe higher."]}}